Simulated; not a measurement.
{"material": "amorphous Ca₀.₆Al₀.₄O₁.₂ on GaN", "family": "amorphous insulators on GaN and silicon carbide", "design": {"channel": "GaN", "host": "Ca", "guest": "Al", "share": 0.4, "nitrogen": 0}, "what": "one periodic stack of amorphous Ca₀.₆Al₀.₄O₁.₂ and GaN(0001), with two interfaces", "formula": "Al22Ca33Ga120H18N120O75", "method": "Quenched from the melt with the learned potential PET-MAD, and partly relaxed in r²SCAN with the channel's inner planes held. The barriers use this stack's line-up, HSE06 edges for the channel, and dielectric-dependent PBE0 edges for the vibrating glass. The channel is two mirrored halves, whose backs are capped with hydrogen and face each other across a gap.", "check_against_measurements": {"summary": "Barriers for holes were compared with 18 photoemission values from three groups, mostly of simple oxides on GaN. A change of insulator within one group's values was 0.63 eV off, against 1.03 eV for predicting no change, but among the metal oxides alone it was hardly better than predicting no change. Barriers for electrons failed the same check (1.6 eV off, no better than no change), and oxynitrides, the interface's own dipole and the other properties are unchecked.", "properties": {"barrier for holes": {"bar": "missed, with an error in a change of 0.63 eV, where 0.5 was allowed and predicting no change gives 1.03", "least_change_taken_as_resolved": "0.65 eV"}}, "failed": {"barrier for electrons": "an error in a change of 1.63 eV, against a bar of 0.50 and 1.60 for predicting no change"}}, "known_limit": "Against 12 measured cases on GaN and SiC, ten of this method's conduction edges were within about 0.8 eV, as often high as low. MgO's was about 3 eV too low, and that of an oxide of Al and Ti 1.5 eV too high. So a change in the barrier for electrons between insulators was no better than predicting none.", "caveats": ["By our own rule, a cell is partly crystallised if its cations' strongest Bragg peak is over half a perfect crystal's. Glassy ones have 0.15 to 0.4 of it, and some lie between.", "The hybrid's gaps of these glasses can miss those of real films by about 2 eV either way. Silica's is 9.9 eV against a measured 8.9 (Afanas'ev and Stesmans, 2000), and MgO's barriers on GaN are 2.3 eV for holes and 0.1 for electrons, against a measured 1.2 and 2.8 (Supardan and colleagues, 2019)."], "quench_ps": 13.8, "partly_crystallised": false, "strongest_bragg_peak_of_the_cations": 0.19, "barriers_ev": {"electrons": 2.104, "holes": 0.735}, "r2scan_gap_at_one_k_point_ev": 1.767, "largest_force_left_ev_angstrom": 0.091, "structure_from_learned_potential": {"lattice_angstrom": [[9.567, 5.524, 0.0], [-9.567, 5.524, 0.0], [0.0, 0.0, 48.856]], "sites_fractional": [["Ga", 0.0042, 0.4968, 0.5767], ["Ga", 0.1711, 0.8338, 0.5763], ["Ga", 0.0143, 0.0087, 0.5755], ["Ga", 0.1751, 0.3333, 0.5748], ["Ga", 0.3346, 0.6681, 0.5753], ["Ga", 0.3582, 0.1769, 0.5736], ["Ga", 0.5037, 0.5056, 0.5709], ["Ga", 0.6759, 0.8348, 0.5752], ["Ga", 0.5055, 0.9958, 0.5772], ["Ga", 0.6425, 0.3135, 0.5689], ["Ga", 0.8329, 0.6576, 0.5718], ["Ga", 0.8353, 0.1714, 0.5759], ["N", 0.1664, 0.6663, 0.562], ["N", 0.3385, 0.9995, 0.5624], ["N", 0.1818, 0.1706, 0.5618], ["N", 0.3341, 0.5019, 0.5608], ["N", 0.5054, 0.8302, 0.5621], ["N", 0.499, 0.3437, 0.5566], ["N", 0.6721, 0.6698, 0.5599], ["N", 0.8428, 0.0055, 0.563], ["N", 0.6653, 0.1589, 0.5601], ["N", 0.8278, 0.4849, 0.5618], ["N", 0.0019, 0.8328, 0.5627], ["N", 0.0074, 0.3326, 0.5623], ["Ga", 0.1666, 0.6666, 0.5219], ["Ga", 0.3342, 0.9993, 0.5219], ["Ga", 0.1689, 0.1676, 0.5215], ["Ga", 0.3326, 0.5003, 0.521], ["Ga", 0.5007, 0.833, 0.522], ["Ga", 0.4991, 0.3343, 0.5182], ["Ga", 0.6673, 0.6678, 0.5204], ["Ga", 0.8347, 0.0009, 0.5221], ["Ga", 0.6664, 0.1638, 0.5206], ["Ga", 0.8336, 0.4978, 0.5212], ["Ga", 0.0012, 0.8342, 0.5218], ["Ga", 0.0008, 0.3333, 0.5219], ["N", 0.0, 0.5, 0.508], ["N", 0.1667, 0.8333, 0.508], ["N", 0.0, 0.0, 0.508], ["N", 0.1667, 0.3333, 0.508], ["N", 0.3333, 0.6667, 0.508], ["N", 0.3333, 0.1667, 0.508], ["N", 0.5, 0.5, 0.508], ["N", 0.6667, 0.8333, 0.508], ["N", 0.5, 0.0, 0.508], ["N", 0.6667, 0.3333, 0.508], ["N", 0.8333, 0.6667, 0.508], ["N", 0.8333, 0.1667, 0.508], ["Ga", 0.0, 0.5, 0.468], ["Ga", 0.1667, 0.8333, 0.468], ["Ga", 0.0, 0.0, 0.468], ["Ga", 0.1667, 0.3333, 0.468], ["Ga", 0.3333, 0.6667, 0.468], ["Ga", 0.3333, 0.1667, 0.468], ["Ga", 0.5, 0.5, 0.468], ["Ga", 0.6667, 0.8333, 0.468], ["Ga", 0.5, 0.0, 0.468], ["Ga", 0.6667, 0.3333, 0.468], ["Ga", 0.8333, 0.6667, 0.468], ["Ga", 0.8333, 0.1667, 0.468], ["N", 0.1667, 0.6667, 0.4549], ["N", 0.3333, 1.0, 0.4549], ["N", 0.1667, 0.1667, 0.4549], ["N", 0.3333, 0.5, 0.4549], ["N", 0.5, 0.8333, 0.4549], ["N", 0.5, 0.3333, 0.4549], ["N", 0.6667, 0.6667, 0.4549], ["N", 0.8333, 1.0, 0.4549], ["N", 0.6667, 0.1667, 0.4549], ["N", 0.8333, 0.5, 0.4549], ["N", 0.0, 0.8333, 0.4549], ["N", 1.0, 0.3333, 0.4549], ["Ga", 0.1667, 0.6667, 0.4148], ["Ga", 0.3333, 1.0, 0.4148], ["Ga", 0.1667, 0.1667, 0.4148], ["Ga", 0.3333, 0.5, 0.4148], ["Ga", 0.5, 0.8333, 0.4148], ["Ga", 0.5, 0.3333, 0.4148], ["Ga", 0.6667, 0.6667, 0.4148], ["Ga", 0.8333, 1.0, 0.4148], ["Ga", 0.6667, 0.1667, 0.4148], ["Ga", 0.8333, 0.5, 0.4148], ["Ga", 0.0, 0.8333, 0.4148], ["Ga", 1.0, 0.3333, 0.4148], ["N", 0.0, 0.5, 0.4017], ["N", 0.1667, 0.8333, 0.4017], ["N", 0.0, 0.0, 0.4017], ["N", 0.1667, 0.3333, 0.4017], ["N", 0.3333, 0.6667, 0.4017], ["N", 0.3333, 0.1667, 0.4017], ["N", 0.5, 0.5, 0.4017], ["N", 0.6667, 0.8333, 0.4017], ["N", 0.5, 0.0, 0.4017], ["N", 0.6667, 0.3333, 0.4017], ["N", 0.8333, 0.6667, 0.4017], ["N", 0.8333, 0.1667, 0.4017], ["Ga", 0.0, 0.5, 0.3617], ["Ga", 0.1667, 0.8333, 0.3617], ["Ga", 0.0, 0.0, 0.3617], ["Ga", 0.1667, 0.3333, 0.3617], ["Ga", 0.3333, 0.6667, 0.3617], ["Ga", 0.3333, 0.1667, 0.3617], ["Ga", 0.5, 0.5, 0.3617], ["Ga", 0.6667, 0.8333, 0.3617], ["Ga", 0.5, 0.0, 0.3617], ["Ga", 0.6667, 0.3333, 0.3617], ["Ga", 0.8333, 0.6667, 0.3617], ["Ga", 0.8333, 0.1667, 0.3617], ["N", 0.1667, 0.6667, 0.3485], ["N", 0.3333, 1.0, 0.3485], ["N", 0.1667, 0.1667, 0.3485], ["N", 0.3333, 0.5, 0.3485], ["N", 0.5, 0.8333, 0.3485], ["N", 0.5, 0.3333, 0.3485], ["N", 0.6667, 0.6667, 0.3485], ["N", 0.8333, 1.0, 0.3485], ["N", 0.6667, 0.1667, 0.3485], ["N", 0.8333, 0.5, 0.3485], ["N", 0.0, 0.8333, 0.3485], ["N", 1.0, 0.3333, 0.3485], ["H", 0.3333, 1.0, 0.3277], ["H", 0.1667, 0.1667, 0.3277], ["H", 0.3333, 0.5, 0.3277], ["H", 0.5, 0.8333, 0.3277], ["H", 0.6667, 0.6667, 0.3277], ["H", 0.6667, 0.1667, 0.3277], ["H", 0.8333, 0.5, 0.3277], ["H", 0.0, 0.8333, 0.3277], ["H", 1.0, 0.3333, 0.3277], ["Ga", 0.9966, 0.504, 0.996], ["Ga", 0.1602, 0.8339, 0.9989], ["Ga", 0.9946, 0.9978, 0.0017], ["Ga", 0.1697, 0.3346, 0.0107], ["Ga", 0.328, 0.6643, 0.9973], ["Ga", 0.3365, 0.1716, 0.9993], ["Ga", 0.5018, 0.5026, 0.0015], ["Ga", 0.6609, 0.8288, 0.9991], ["Ga", 0.5037, 0.0037, 0.9985], ["Ga", 0.6674, 0.3363, 0.0018], ["Ga", 0.8318, 0.6645, 0.9999], ["Ga", 0.8281, 0.1621, 0.0009], ["N", 0.1641, 0.667, 0.0112], ["N", 0.333, 0.0012, 0.0114], ["N", 0.1671, 0.1648, 0.0137], ["N", 0.3355, 0.5037, 0.0143], ["N", 0.4942, 0.8323, 0.0119], ["N", 0.5, 0.3357, 0.014], ["N", 0.6669, 0.6674, 0.0137], ["N", 0.8262, 0.9965, 0.0136], ["N", 0.6665, 0.1685, 0.0139], ["N", 0.8346, 0.4998, 0.0134], ["N", 0.9973, 0.8328, 0.0143], ["N", 0.9994, 0.3331, 0.0124], ["Ga", 0.1663, 0.6666, 0.0518], ["Ga", 0.3334, 0.9994, 0.0521], ["Ga", 0.1669, 0.1633, 0.0544], ["Ga", 0.337, 0.5042, 0.0545], ["Ga", 0.4993, 0.8335, 0.0522], ["Ga", 0.5001, 0.3335, 0.0536], ["Ga", 0.668, 0.6677, 0.0532], ["Ga", 0.8316, 0.9988, 0.0533], ["Ga", 0.6658, 0.1663, 0.0535], ["Ga", 0.8342, 0.5006, 0.053], ["Ga", 0.9998, 0.8323, 0.0534], ["Ga", 0.9965, 0.3339, 0.0537], ["N", 0.0, 0.5, 0.0663], ["N", 0.1667, 0.8333, 0.0663], ["N", 0.0, 0.0, 0.0663], ["N", 0.1667, 0.3333, 0.0663], ["N", 0.3333, 0.6667, 0.0663], ["N", 0.3333, 0.1667, 0.0663], ["N", 0.5, 0.5, 0.0663], ["N", 0.6667, 0.8333, 0.0663], ["N", 0.5, 0.0, 0.0663], ["N", 0.6667, 0.3333, 0.0663], ["N", 0.8333, 0.6667, 0.0663], ["N", 0.8333, 0.1667, 0.0663], ["Ga", 0.0, 0.5, 0.1063], ["Ga", 0.1667, 0.8333, 0.1063], ["Ga", 0.0, 0.0, 0.1063], ["Ga", 0.1667, 0.3333, 0.1063], ["Ga", 0.3333, 0.6667, 0.1063], ["Ga", 0.3333, 0.1667, 0.1063], ["Ga", 0.5, 0.5, 0.1063], ["Ga", 0.6667, 0.8333, 0.1063], ["Ga", 0.5, 0.0, 0.1063], ["Ga", 0.6667, 0.3333, 0.1063], ["Ga", 0.8333, 0.6667, 0.1063], ["Ga", 0.8333, 0.1667, 0.1063], ["N", 0.1667, 0.6667, 0.1194], ["N", 0.3333, 1.0, 0.1194], ["N", 0.1667, 0.1667, 0.1194], ["N", 0.3333, 0.5, 0.1194], ["N", 0.5, 0.8333, 0.1194], ["N", 0.5, 0.3333, 0.1194], ["N", 0.6667, 0.6667, 0.1194], ["N", 0.8333, 1.0, 0.1194], ["N", 0.6667, 0.1667, 0.1194], ["N", 0.8333, 0.5, 0.1194], ["N", 0.0, 0.8333, 0.1194], ["N", 1.0, 0.3333, 0.1194], ["Ga", 0.1667, 0.6667, 0.1595], ["Ga", 0.3333, 1.0, 0.1595], ["Ga", 0.1667, 0.1667, 0.1595], ["Ga", 0.3333, 0.5, 0.1595], ["Ga", 0.5, 0.8333, 0.1595], ["Ga", 0.5, 0.3333, 0.1595], ["Ga", 0.6667, 0.6667, 0.1595], ["Ga", 0.8333, 1.0, 0.1595], ["Ga", 0.6667, 0.1667, 0.1595], ["Ga", 0.8333, 0.5, 0.1595], ["Ga", 0.0, 0.8333, 0.1595], ["Ga", 1.0, 0.3333, 0.1595], ["N", 0.0, 0.5, 0.1726], ["N", 0.1667, 0.8333, 0.1726], ["N", 0.0, 0.0, 0.1726], ["N", 0.1667, 0.3333, 0.1726], ["N", 0.3333, 0.6667, 0.1726], ["N", 0.3333, 0.1667, 0.1726], ["N", 0.5, 0.5, 0.1726], ["N", 0.6667, 0.8333, 0.1726], ["N", 0.5, 0.0, 0.1726], ["N", 0.6667, 0.3333, 0.1726], ["N", 0.8333, 0.6667, 0.1726], ["N", 0.8333, 0.1667, 0.1726], ["Ga", 0.0, 0.5, 0.2126], ["Ga", 0.1667, 0.8333, 0.2126], ["Ga", 0.0, 0.0, 0.2126], ["Ga", 0.1667, 0.3333, 0.2126], ["Ga", 0.3333, 0.6667, 0.2126], ["Ga", 0.3333, 0.1667, 0.2126], ["Ga", 0.5, 0.5, 0.2126], ["Ga", 0.6667, 0.8333, 0.2126], ["Ga", 0.5, 0.0, 0.2126], ["Ga", 0.6667, 0.3333, 0.2126], ["Ga", 0.8333, 0.6667, 0.2126], ["Ga", 0.8333, 0.1667, 0.2126], ["N", 0.1667, 0.6667, 0.2257], ["N", 0.3333, 1.0, 0.2257], ["N", 0.1667, 0.1667, 0.2257], ["N", 0.3333, 0.5, 0.2257], ["N", 0.5, 0.8333, 0.2257], ["N", 0.5, 0.3333, 0.2257], ["N", 0.6667, 0.6667, 0.2257], ["N", 0.8333, 1.0, 0.2257], ["N", 0.6667, 0.1667, 0.2257], ["N", 0.8333, 0.5, 0.2257], ["N", 0.0, 0.8333, 0.2257], ["N", 1.0, 0.3333, 0.2257], ["H", 0.3333, 1.0, 0.2466], ["H", 0.1667, 0.1667, 0.2466], ["H", 0.3333, 0.5, 0.2466], ["H", 0.5, 0.8333, 0.2466], ["H", 0.6667, 0.6667, 0.2466], ["H", 0.6667, 0.1667, 0.2466], ["H", 0.8333, 0.5, 0.2466], ["H", 0.0, 0.8333, 0.2466], ["H", 1.0, 0.3333, 0.2466], ["O", 0.781, 0.5912, 0.7077], ["Ca", 0.152, 0.6508, 0.6401], ["Al", 0.2648, 0.9141, 0.8778], ["Ca", 0.7984, 0.0221, 0.7088], ["Ca", 0.6864, 0.9951, 0.6363], ["O", 0.3145, 0.6314, 0.6124], ["Al", 0.4629, 0.6276, 0.6892], ["O", 0.0666, 0.6376, 0.7759], ["O", 0.3987, 0.5282, 0.6587], ["O", 0.5323, 0.0432, 0.9613], ["O", 0.017, 0.6624, 0.8393], ["O", 0.9915, 0.6998, 0.6645], ["Al", 0.032, 0.4901, 0.7518], ["Ca", 0.9786, 0.8238, 0.6303], ["O", 0.3494, 0.6867, 0.7004], ["O", 0.0102, 0.5134, 0.8915], ["Ca", 0.918, 0.0822, 0.7964], ["O", 0.5333, 0.3689, 0.8465], ["Ca", 0.7588, 0.3829, 0.6202], ["O", 0.1087, 0.4786, 0.6741], ["Ca", 0.8042, 0.9637, 0.9354], ["O", 0.8037, 0.6264, 0.6091], ["O", 0.6244, 0.84, 0.849], ["O", 0.8306, 0.3431, 0.832], ["Ca", 0.5637, 0.54, 0.8847], ["O", 0.8524, 0.6695, 0.9632], ["Al", 0.8183, 0.5841, 0.6729], ["O", 0.8123, 0.1892, 0.6122], ["O", 0.3171, 0.3826, 0.7664], ["O", 0.7003, 0.0724, 0.8], ["Ca", 0.6773, 0.1906, 0.766], ["O", 0.544, 0.3797, 0.915], ["Al", 0.5114, 0.3566, 0.9493], ["Ca", 0.5191, 0.8466, 0.8094], ["O", 0.3611, 0.2063, 0.9622], ["O", 0.7683, 0.1324, 0.6737], ["O", 0.7034, 0.8188, 0.613], ["O", 0.3725, 0.7664, 0.76], ["Ca", 0.4404, 0.6141, 0.751], ["O", 0.3109, 0.9104, 0.7983], ["O", 0.8757, 0.1201, 0.8432], ["Ca", 0.4437, 0.1354, 0.8276], ["O", 0.7437, 0.4086, 0.6635], ["O", 0.2887, 0.951, 0.6814], ["O", 0.7206, 0.5561, 0.796], ["O", 0.305, 0.1903, 0.6546], ["Al", 0.2344, 0.7869, 0.7701], ["Ca", 0.334, 0.0096, 0.942], ["O", 0.6389, 0.068, 0.7286], ["O", 0.0877, 0.8082, 0.8895], ["O", 0.8473, 0.3906, 0.7465], ["O", 0.2169, 0.3363, 0.614], ["O", 0.9821, 0.9899, 0.9649], ["O", 0.0689, 0.039, 0.6126], ["O", 0.7674, 0.0074, 0.8936], ["O", 0.5079, 0.5211, 0.6099], ["O", 0.4924, 0.2325, 0.6984], ["Al", 0.0799, 0.6617, 0.8718], ["O", 0.1396, 0.8518, 0.9617], ["O", 0.9091, 0.8756, 0.7155], ["O", 0.9113, 0.8472, 0.9199], ["O", 0.6267, 0.7694, 0.6997], ["Ca", 0.0509, 0.3174, 0.9525], ["O", 0.7936, 0.6105, 0.8842], ["O", 0.7017, 0.6325, 0.6571], ["O", 0.2344, 0.9226, 0.7483], ["Ca", 0.0362, 0.5032, 0.8147], ["Ca", 0.5198, 0.4024, 0.6684], ["Ca", 0.847, 0.505, 0.9253], ["Ca", 0.4783, 0.4299, 0.8036], ["O", 0.0802, 0.6288, 0.7238], ["O", 0.6318, 0.8001, 0.9621], ["Al", 0.6871, 0.1949, 0.949], ["Ca", 0.1947, 0.3221, 0.6924], ["Ca", 0.7735, 0.5119, 0.8394], ["O", 0.2235, 0.1478, 0.7135], ["O", 0.4365, 0.4803, 0.7088], ["O", 0.2595, 0.0108, 0.8511], ["O", 0.0672, 0.3985, 0.7801], ["O", 0.1472, 0.439, 0.7301], ["O", 0.0535, 0.1817, 0.6607], ["O", 0.6556, 0.333, 0.9634], ["O", 0.4742, 0.6527, 0.912], ["O", 0.736, 0.2573, 0.9159], ["O", 0.5027, 0.9668, 0.6139], ["Al", 0.7961, 0.9544, 0.8608], ["O", 0.5033, 0.5029, 0.9631], ["Al", 0.7448, 0.16, 0.8321], ["Ca", 0.4234, 0.306, 0.7365], ["O", 0.8678, 0.8634, 0.7916], ["Al", 0.1424, 0.3286, 0.7585], ["Al", 0.743, 0.7252, 0.716], ["O", 0.5124, 0.2332, 0.602], ["Al", 0.1702, 0.5674, 0.7044], ["O", 0.8193, 0.1621, 0.9628], ["Al", 0.3185, 0.1185, 0.6881], ["Al", 0.6709, 0.6528, 0.623], ["Ca", 0.5605, 0.2298, 0.8857], ["Al", 0.4908, 0.6491, 0.9474], ["O", 0.4657, 0.1978, 0.7771], ["Ca", 0.5286, 0.8934, 0.8835], ["O", 0.9091, 0.8856, 0.8597], ["O", 0.1683, 0.0629, 0.7905], ["Ca", 0.0634, 0.8891, 0.8244], ["O", 0.9883, 0.487, 0.614], ["Ca", 0.2254, 0.5677, 0.9112], ["Ca", 0.8399, 0.583, 0.7549], ["O", 0.5393, 0.6622, 0.7953], ["Ca", 0.9127, 0.2649, 0.8867], ["Ca", 0.0793, 0.8133, 0.7035], ["Ca", 0.3641, 0.0273, 0.6325], ["Al", 0.3023, 0.0407, 0.7777], ["Al", 0.7115, 0.7079, 0.7862], ["O", 0.9908, 0.4778, 0.9596], ["Ca", 0.0598, 0.0035, 0.7481], ["Al", 0.918, 0.7902, 0.8872], ["O", 0.5925, 0.0967, 0.8522], ["O", 0.328, 0.6219, 0.9608], ["Ca", 0.7123, 0.2622, 0.7003], ["O", 0.6855, 0.6763, 0.75], ["O", 0.1736, 0.8379, 0.6141], ["O", 0.4009, 0.0092, 0.9006], ["O", 0.0015, 0.1611, 0.752], ["Ca", 0.422, 0.9058, 0.7194], ["Al", 0.9773, 0.8367, 0.9514], ["Ca", 0.9515, 0.2998, 0.6486], ["Al", 0.3523, 0.5075, 0.6245], ["O", 0.1027, 0.338, 0.9118], ["O", 0.2708, 0.7509, 0.8735], ["Al", 0.1586, 0.1806, 0.6352]]}, "structure_after_r2scan": {"lattice_angstrom": [[9.567, 5.524, 0.0], [-9.567, 5.524, 0.0], [0.0, 0.0, 48.856]], "sites_fractional": [["Ga", 0.0032, 0.4965, 0.577], ["Ga", 0.17, 0.8329, 0.5765], ["Ga", 0.0146, 0.0088, 0.5759], ["Ga", 0.1754, 0.3334, 0.5749], ["Ga", 0.3334, 0.6677, 0.5751], ["Ga", 0.3573, 0.1767, 0.5737], ["Ga", 0.5038, 0.5059, 0.5707], ["Ga", 0.6756, 0.8349, 0.575], ["Ga", 0.5049, 0.9958, 0.5772], ["Ga", 0.6422, 0.3133, 0.5691], ["Ga", 0.8324, 0.6581, 0.5719], ["Ga", 0.8346, 0.171, 0.5761], ["N", 0.1653, 0.6658, 0.562], ["N", 0.3377, 0.999, 0.5624], ["N", 0.1814, 0.1708, 0.5618], ["N", 0.334, 0.5017, 0.5607], ["N", 0.5049, 0.83, 0.562], ["N", 0.4987, 0.3436, 0.5565], ["N", 0.672, 0.6702, 0.5596], ["N", 0.8431, 0.0056, 0.563], ["N", 0.6652, 0.159, 0.5601], ["N", 0.8274, 0.485, 0.5619], ["N", 0.0018, 0.8333, 0.5627], ["N", 0.0073, 0.3326, 0.5625], ["Ga", 0.1663, 0.6666, 0.522], ["Ga", 0.3341, 0.9992, 0.5221], ["Ga", 0.169, 0.1677, 0.5216], ["Ga", 0.3325, 0.5002, 0.521], ["Ga", 0.5006, 0.833, 0.5221], ["Ga", 0.4991, 0.3343, 0.5183], ["Ga", 0.6674, 0.6679, 0.5204], ["Ga", 0.8349, 0.001, 0.5223], ["Ga", 0.6664, 0.1638, 0.5208], ["Ga", 0.8334, 0.4977, 0.5215], ["Ga", 0.0013, 0.8344, 0.522], ["Ga", 0.0009, 0.3334, 0.5222], ["N", 0.0, 0.5, 0.508], ["N", 0.1667, 0.8333, 0.508], ["N", 0.0, 0.0, 0.508], ["N", 0.1667, 0.3333, 0.508], ["N", 0.3333, 0.6667, 0.508], ["N", 0.3333, 0.1667, 0.508], ["N", 0.5, 0.5, 0.508], ["N", 0.6667, 0.8333, 0.508], ["N", 0.5, 0.0, 0.508], ["N", 0.6667, 0.3333, 0.508], ["N", 0.8333, 0.6667, 0.508], ["N", 0.8333, 0.1667, 0.508], ["Ga", 0.0, 0.5, 0.468], ["Ga", 0.1667, 0.8333, 0.468], ["Ga", 0.0, 0.0, 0.468], ["Ga", 0.1667, 0.3333, 0.468], ["Ga", 0.3333, 0.6667, 0.468], ["Ga", 0.3333, 0.1667, 0.468], ["Ga", 0.5, 0.5, 0.468], ["Ga", 0.6667, 0.8333, 0.468], ["Ga", 0.5, 0.0, 0.468], ["Ga", 0.6667, 0.3333, 0.468], ["Ga", 0.8333, 0.6667, 0.468], ["Ga", 0.8333, 0.1667, 0.468], ["N", 0.1667, 0.6667, 0.4549], ["N", 0.3333, 1.0, 0.4549], ["N", 0.1667, 0.1667, 0.4549], ["N", 0.3333, 0.5, 0.4549], ["N", 0.5, 0.8333, 0.4549], ["N", 0.5, 0.3333, 0.4549], ["N", 0.6667, 0.6667, 0.4549], ["N", 0.8333, 1.0, 0.4549], ["N", 0.6667, 0.1667, 0.4549], ["N", 0.8333, 0.5, 0.4549], ["N", 0.0, 0.8333, 0.4549], ["N", 1.0, 0.3333, 0.4549], ["Ga", 0.1667, 0.6667, 0.4148], ["Ga", 0.3333, 1.0, 0.4148], ["Ga", 0.1667, 0.1667, 0.4148], ["Ga", 0.3333, 0.5, 0.4148], ["Ga", 0.5, 0.8333, 0.4148], ["Ga", 0.5, 0.3333, 0.4148], ["Ga", 0.6667, 0.6667, 0.4148], ["Ga", 0.8333, 1.0, 0.4148], ["Ga", 0.6667, 0.1667, 0.4148], ["Ga", 0.8333, 0.5, 0.4148], ["Ga", 0.0, 0.8333, 0.4148], ["Ga", 1.0, 0.3333, 0.4148], ["N", 0.0, 0.5, 0.4017], ["N", 0.1667, 0.8333, 0.4017], ["N", 0.0, 0.0, 0.4017], ["N", 0.1667, 0.3333, 0.4017], ["N", 0.3333, 0.6667, 0.4017], ["N", 0.3333, 0.1667, 0.4017], ["N", 0.5, 0.5, 0.4017], ["N", 0.6667, 0.8333, 0.4017], ["N", 0.5, 0.0, 0.4017], ["N", 0.6667, 0.3333, 0.4017], ["N", 0.8333, 0.6667, 0.4017], ["N", 0.8333, 0.1667, 0.4017], ["Ga", 0.0, 0.5, 0.3617], ["Ga", 0.1667, 0.8333, 0.3617], ["Ga", 0.0, 0.0, 0.3617], ["Ga", 0.1667, 0.3333, 0.3617], ["Ga", 0.3333, 0.6667, 0.3617], ["Ga", 0.3333, 0.1667, 0.3617], ["Ga", 0.5, 0.5, 0.3617], ["Ga", 0.6667, 0.8333, 0.3617], ["Ga", 0.5, 0.0, 0.3617], ["Ga", 0.6667, 0.3333, 0.3617], ["Ga", 0.8333, 0.6667, 0.3617], ["Ga", 0.8333, 0.1667, 0.3617], ["N", 0.1667, 0.6667, 0.3485], ["N", 0.3333, 1.0, 0.3485], ["N", 0.1667, 0.1667, 0.3485], ["N", 0.3333, 0.5, 0.3485], ["N", 0.5, 0.8333, 0.3485], ["N", 0.5, 0.3333, 0.3485], ["N", 0.6667, 0.6667, 0.3485], ["N", 0.8333, 1.0, 0.3485], ["N", 0.6667, 0.1667, 0.3485], ["N", 0.8333, 0.5, 0.3485], ["N", 0.0, 0.8333, 0.3485], ["N", 1.0, 0.3333, 0.3485], ["H", 0.3333, 1.0, 0.3277], ["H", 0.1667, 0.1667, 0.3277], ["H", 0.3333, 0.5, 0.3277], ["H", 0.5, 0.8333, 0.3277], ["H", 0.6667, 0.6667, 0.3277], ["H", 0.6667, 0.1667, 0.3277], ["H", 0.8333, 0.5, 0.3277], ["H", 0.0, 0.8333, 0.3277], ["H", 1.0, 0.3333, 0.3277], ["Ga", 0.9969, 0.503, 0.9952], ["Ga", 0.1581, 0.8348, 0.9984], ["Ga", 0.9924, 0.9984, 0.0015], ["Ga", 0.1689, 0.3355, 0.0104], ["Ga", 0.327, 0.6657, 0.9974], ["Ga", 0.3343, 0.1717, 0.9998], ["Ga", 0.5007, 0.5033, 0.0012], ["Ga", 0.6589, 0.8287, 0.9987], ["Ga", 0.5004, 0.0038, 0.9982], ["Ga", 0.6657, 0.3371, 0.0014], ["Ga", 0.8311, 0.665, 0.9994], ["Ga", 0.8245, 0.1615, 0.0007], ["N", 0.1624, 0.6678, 0.011], ["N", 0.3307, 0.0011, 0.0116], ["N", 0.1648, 0.165, 0.0138], ["N", 0.3348, 0.5045, 0.0143], ["N", 0.4936, 0.8336, 0.0119], ["N", 0.4991, 0.3368, 0.0141], ["N", 0.6662, 0.6678, 0.0134], ["N", 0.824, 0.9965, 0.0135], ["N", 0.6637, 0.1689, 0.0137], ["N", 0.8345, 0.5003, 0.0129], ["N", 0.9957, 0.8336, 0.0141], ["N", 0.9974, 0.3322, 0.0122], ["Ga", 0.1659, 0.6669, 0.0516], ["Ga", 0.333, 0.9991, 0.0521], ["Ga", 0.1666, 0.1634, 0.0543], ["Ga", 0.337, 0.5043, 0.0544], ["Ga", 0.4992, 0.8338, 0.0521], ["Ga", 0.5003, 0.3339, 0.0535], ["Ga", 0.6681, 0.6679, 0.053], ["Ga", 0.8311, 0.9987, 0.0531], ["Ga", 0.6653, 0.1664, 0.0532], ["Ga", 0.8342, 0.5008, 0.0526], ["Ga", 0.9995, 0.8323, 0.0532], ["Ga", 0.9961, 0.3338, 0.0534], ["N", 0.0, 0.5, 0.0663], ["N", 0.1667, 0.8333, 0.0663], ["N", 0.0, 0.0, 0.0663], ["N", 0.1667, 0.3333, 0.0663], ["N", 0.3333, 0.6667, 0.0663], ["N", 0.3333, 0.1667, 0.0663], ["N", 0.5, 0.5, 0.0663], ["N", 0.6667, 0.8333, 0.0663], ["N", 0.5, 0.0, 0.0663], ["N", 0.6667, 0.3333, 0.0663], ["N", 0.8333, 0.6667, 0.0663], ["N", 0.8333, 0.1667, 0.0663], ["Ga", 0.0, 0.5, 0.1063], ["Ga", 0.1667, 0.8333, 0.1063], ["Ga", 0.0, 0.0, 0.1063], ["Ga", 0.1667, 0.3333, 0.1063], ["Ga", 0.3333, 0.6667, 0.1063], ["Ga", 0.3333, 0.1667, 0.1063], ["Ga", 0.5, 0.5, 0.1063], ["Ga", 0.6667, 0.8333, 0.1063], ["Ga", 0.5, 0.0, 0.1063], ["Ga", 0.6667, 0.3333, 0.1063], ["Ga", 0.8333, 0.6667, 0.1063], ["Ga", 0.8333, 0.1667, 0.1063], ["N", 0.1667, 0.6667, 0.1194], ["N", 0.3333, 1.0, 0.1194], ["N", 0.1667, 0.1667, 0.1194], ["N", 0.3333, 0.5, 0.1194], ["N", 0.5, 0.8333, 0.1194], ["N", 0.5, 0.3333, 0.1194], ["N", 0.6667, 0.6667, 0.1194], ["N", 0.8333, 1.0, 0.1194], ["N", 0.6667, 0.1667, 0.1194], ["N", 0.8333, 0.5, 0.1194], ["N", 0.0, 0.8333, 0.1194], ["N", 1.0, 0.3333, 0.1194], ["Ga", 0.1667, 0.6667, 0.1595], ["Ga", 0.3333, 1.0, 0.1595], ["Ga", 0.1667, 0.1667, 0.1595], ["Ga", 0.3333, 0.5, 0.1595], ["Ga", 0.5, 0.8333, 0.1595], ["Ga", 0.5, 0.3333, 0.1595], ["Ga", 0.6667, 0.6667, 0.1595], ["Ga", 0.8333, 1.0, 0.1595], ["Ga", 0.6667, 0.1667, 0.1595], ["Ga", 0.8333, 0.5, 0.1595], ["Ga", 0.0, 0.8333, 0.1595], ["Ga", 1.0, 0.3333, 0.1595], ["N", 0.0, 0.5, 0.1726], ["N", 0.1667, 0.8333, 0.1726], ["N", 0.0, 0.0, 0.1726], ["N", 0.1667, 0.3333, 0.1726], ["N", 0.3333, 0.6667, 0.1726], ["N", 0.3333, 0.1667, 0.1726], ["N", 0.5, 0.5, 0.1726], ["N", 0.6667, 0.8333, 0.1726], ["N", 0.5, 0.0, 0.1726], ["N", 0.6667, 0.3333, 0.1726], ["N", 0.8333, 0.6667, 0.1726], ["N", 0.8333, 0.1667, 0.1726], ["Ga", 0.0, 0.5, 0.2126], ["Ga", 0.1667, 0.8333, 0.2126], ["Ga", 0.0, 0.0, 0.2126], ["Ga", 0.1667, 0.3333, 0.2126], ["Ga", 0.3333, 0.6667, 0.2126], ["Ga", 0.3333, 0.1667, 0.2126], ["Ga", 0.5, 0.5, 0.2126], ["Ga", 0.6667, 0.8333, 0.2126], ["Ga", 0.5, 0.0, 0.2126], ["Ga", 0.6667, 0.3333, 0.2126], ["Ga", 0.8333, 0.6667, 0.2126], ["Ga", 0.8333, 0.1667, 0.2126], ["N", 0.1667, 0.6667, 0.2257], ["N", 0.3333, 1.0, 0.2257], ["N", 0.1667, 0.1667, 0.2257], ["N", 0.3333, 0.5, 0.2257], ["N", 0.5, 0.8333, 0.2257], ["N", 0.5, 0.3333, 0.2257], ["N", 0.6667, 0.6667, 0.2257], ["N", 0.8333, 1.0, 0.2257], ["N", 0.6667, 0.1667, 0.2257], ["N", 0.8333, 0.5, 0.2257], ["N", 0.0, 0.8333, 0.2257], ["N", 1.0, 0.3333, 0.2257], ["H", 0.3333, 1.0, 0.2466], ["H", 0.1667, 0.1667, 0.2466], ["H", 0.3333, 0.5, 0.2466], ["H", 0.5, 0.8333, 0.2466], ["H", 0.6667, 0.6667, 0.2466], ["H", 0.6667, 0.1667, 0.2466], ["H", 0.8333, 0.5, 0.2466], ["H", 0.0, 0.8333, 0.2466], ["H", 1.0, 0.3333, 0.2466], ["O", 0.7531, 0.5748, 0.7071], ["Ca", 0.1492, 0.6472, 0.6412], ["Al", 0.2501, 0.9088, 0.8779], ["Ca", 0.7813, 0.0133, 0.7101], ["Ca", 0.6815, 0.9913, 0.6369], ["O", 0.3085, 0.6286, 0.6118], ["Al", 0.441, 0.6238, 0.6897], ["O", 0.0607, 0.6303, 0.7771], ["O", 0.4116, 0.5478, 0.6573], ["O", 0.5221, 0.0435, 0.9609], ["O", 0.0022, 0.6577, 0.8398], ["O", 0.9914, 0.7009, 0.666], ["Al", 0.0171, 0.4853, 0.7532], ["Ca", 0.977, 0.8231, 0.6313], ["O", 0.3303, 0.6882, 0.6994], ["O", 0.999, 0.5086, 0.8919], ["Ca", 0.905, 0.0956, 0.7952], ["O", 0.5188, 0.3702, 0.8467], ["Ca", 0.7549, 0.3829, 0.6208], ["O", 0.0953, 0.467, 0.6762], ["Ca", 0.7929, 0.9621, 0.9342], ["O", 0.8029, 0.6286, 0.6089], ["O", 0.6112, 0.8412, 0.8472], ["O", 0.8104, 0.3396, 0.8344], ["Ca", 0.5423, 0.524, 0.8854], ["O", 0.8517, 0.672, 0.9625], ["Al", 0.8171, 0.5836, 0.6736], ["O", 0.8078, 0.1858, 0.6123], ["O", 0.3071, 0.3833, 0.7678], ["O", 0.6894, 0.0779, 0.7995], ["Ca", 0.6583, 0.191, 0.7658], ["O", 0.5192, 0.3606, 0.9148], ["Al", 0.5029, 0.3542, 0.9493], ["Ca", 0.5067, 0.851, 0.8074], ["O", 0.3529, 0.208, 0.963], ["O", 0.7641, 0.1287, 0.6744], ["O", 0.7025, 0.8203, 0.6127], ["O", 0.3652, 0.7682, 0.7602], ["Ca", 0.4272, 0.6119, 0.751], ["O", 0.302, 0.9101, 0.7984], ["O", 0.8603, 0.1181, 0.8428], ["Ca", 0.4206, 0.1348, 0.8278], ["O", 0.7437, 0.4088, 0.6637], ["O", 0.2945, 0.9548, 0.6809], ["O", 0.717, 0.5663, 0.7966], ["O", 0.3077, 0.1921, 0.6545], ["Al", 0.2247, 0.7833, 0.7709], ["Ca", 0.3259, 0.0166, 0.9408], ["O", 0.6293, 0.0674, 0.7289], ["O", 0.0724, 0.801, 0.89], ["O", 0.8334, 0.3883, 0.7476], ["O", 0.2189, 0.3374, 0.614], ["O", 0.9769, 0.994, 0.9646], ["O", 0.0731, 0.0398, 0.6128], ["O", 0.7513, 0.0023, 0.8927], ["O", 0.5085, 0.5237, 0.6093], ["O", 0.4897, 0.2393, 0.6995], ["Al", 0.0674, 0.6564, 0.872], ["O", 0.1359, 0.8567, 0.9614], ["O", 0.8933, 0.8622, 0.7161], ["O", 0.9059, 0.8538, 0.9196], ["O", 0.6068, 0.7605, 0.7008], ["Ca", 0.0431, 0.3, 0.9525], ["O", 0.7769, 0.606, 0.8858], ["O", 0.709, 0.6394, 0.6569], ["O", 0.2173, 0.9144, 0.7489], ["Ca", 0.0141, 0.4929, 0.8156], ["Ca", 0.5184, 0.4139, 0.6713], ["Ca", 0.8437, 0.5028, 0.9256], ["Ca", 0.473, 0.4379, 0.8036], ["O", 0.0586, 0.6246, 0.7241], ["O", 0.6273, 0.799, 0.9618], ["Al", 0.6783, 0.1929, 0.9487], ["Ca", 0.156, 0.2932, 0.6979], ["Ca", 0.7595, 0.5145, 0.8401], ["O", 0.2145, 0.1316, 0.7134], ["O", 0.4057, 0.4713, 0.7086], ["O", 0.2397, 0.0045, 0.8516], ["O", 0.0384, 0.3748, 0.782], ["O", 0.1411, 0.4495, 0.7333], ["O", 0.0519, 0.1784, 0.6606], ["O", 0.6503, 0.3336, 0.9629], ["O", 0.4617, 0.6457, 0.912], ["O", 0.7273, 0.2549, 0.9157], ["O", 0.5004, 0.9654, 0.6137], ["Al", 0.7808, 0.9507, 0.8598], ["O", 0.5017, 0.5041, 0.9628], ["Al", 0.7265, 0.1567, 0.8324], ["Ca", 0.4089, 0.3026, 0.7369], ["O", 0.8542, 0.8743, 0.7879], ["Al", 0.1333, 0.3293, 0.7598], ["Al", 0.7253, 0.7152, 0.7157], ["O", 0.5115, 0.2317, 0.6016], ["Al", 0.1537, 0.5651, 0.7056], ["O", 0.8092, 0.1591, 0.9627], ["Al", 0.3201, 0.1209, 0.6878], ["Al", 0.6701, 0.6548, 0.6233], ["Ca", 0.5528, 0.2235, 0.8853], ["Al", 0.4852, 0.6481, 0.9472], ["O", 0.4505, 0.1949, 0.7764], ["Ca", 0.5106, 0.8833, 0.882], ["O", 0.891, 0.8775, 0.8593], ["O", 0.157, 0.0603, 0.791], ["Ca", 0.0491, 0.8879, 0.8247], ["O", 0.9858, 0.4857, 0.6143], ["Ca", 0.2094, 0.5624, 0.9135], ["Ca", 0.8304, 0.5841, 0.7535], ["O", 0.5291, 0.6657, 0.7946], ["Ca", 0.9033, 0.262, 0.8863], ["Ca", 0.083, 0.8263, 0.7041], ["Ca", 0.3619, 0.0263, 0.6326], ["Al", 0.2887, 0.0368, 0.7775], ["Al", 0.701, 0.712, 0.7853], ["O", 0.994, 0.474, 0.9589], ["Ca", 0.0357, 0.99, 0.7503], ["Al", 0.903, 0.7859, 0.8874], ["O", 0.5697, 0.0885, 0.851], ["O", 0.3256, 0.6241, 0.9612], ["Ca", 0.7072, 0.2628, 0.7005], ["O", 0.6671, 0.6644, 0.7496], ["O", 0.1704, 0.8338, 0.6142], ["O", 0.3895, 0.0042, 0.9], ["O", 0.0041, 0.1673, 0.7471], ["Ca", 0.4134, 0.905, 0.7196], ["Al", 0.9726, 0.841, 0.9507], ["Ca", 0.9466, 0.2944, 0.649], ["Al", 0.3535, 0.5101, 0.6242], ["O", 0.0924, 0.332, 0.9122], ["O", 0.2567, 0.746, 0.8736], ["Al", 0.1616, 0.1827, 0.6356]]}, "definitions": "The barrier for holes is the channel's valence edge less the insulator's, and that for electrons is the insulator's conduction edge less the channel's. By our own rule, the glass's valence edge passes over one filled level for every 20 anions, which in oxides usually puts it 0.2 to 0.7 eV under the highest, and with nitrogen can put it further. Its conduction edge passes over up to as many empty levels that are spread over fewer than ten atoms.", "run_times": ["r²SCAN and HSE06 on the channel's crystal (4 atoms): 11 s on 16 vCPUs (Intel Xeon).", "melt, quench and vibrations of the glass with PET-MAD, 6 runs (121 atoms): 2,445 to 3,901 s each on 4 vCPUs (AMD EPYC).", "r²SCAN relaxation of the glass in the DFT code, 6 runs (121 atoms): 90 to 848 s each on 16 vCPUs (AMD EPYC).", "levels of the glass in the DFT code, once with HSE06 and twice with dielectric-dependent PBE0, 6 runs (121 atoms): 281 to 535 s each on 16 vCPUs (AMD EPYC, Intel Xeon).", "melt and quench of the insulator on the channel with PET-MAD, 10 runs (298 atoms): 1,036 to 2,084 s each on 16 vCPUs (AMD EPYC, Intel Xeon).", "r²SCAN relaxation of the stack in the DFT code, 10 runs (388 atoms): 437 to 1,023 s each on 16 vCPUs (Intel Xeon)."]}